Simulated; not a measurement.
{"formula": "ReIr", "space_group": "P-6m2", "property": "plasma frequency and Fermi velocity", "method": {"name": "r²SCAN", "program": "The DFT code and BoltzTraP2 26.3.1", "known_error": "In our tests on 28 metals, its plasma frequencies missed the measured ones by 13% in the median and were mostly too high, most of all in the magnets Fe and FeSn, at 1.7 and 2.6 times the measured."}, "notes": ["BoltzTraP2 interpolated the bands from 488 irreducible k-points. The sums over the Fermi surface are at 300 K, without spin–orbit coupling. The plasma frequency is Drude's, unscreened. All electrons are taken to have one mean free path λ, which isn't calculated. Correlations that make electrons heavier are left out."], "values": {"plasma_frequency_eV": 7.67, "rms_fermi_velocity_1e5_m_per_s": 7.13, "resistivity_times_mean_free_path_1e-16_ohm_m2": 6.07, "lowest_plasma_frequency_eV": 7.42, "highest_plasma_frequency_eV": 8.14, "resistivity_times_mean_free_path_along_best_axis_1e-16_ohm_m2": 5.17, "resistivity_times_mean_free_path_along_worst_axis_1e-16_ohm_m2": 6.66}, "structure": {"cell": {"a": 2.751, "c": 4.374}, "sites": [["Re", "1a", 0, 0, 0], ["Ir", "1d", "1/3", "2/3", 0.5]], "relaxed_in": "r²SCAN", "starting_structure": "a calculated one from the Materials Project"}, "ground_state": {"method": "r²SCAN", "program": "dft", "energy_above_hull_meV_per_atom": 107, "magnetic_order": "none"}, "notes_on_the_results": {"notes": ["The plasma frequency is 7.42 eV in the ab plane and 8.14 along c, with a root mean square of 7.67. On their own k-mesh, these sums have 0.63 states per eV and atom at the Fermi level.", "The resistivity times λ is 6.66 × 10⁻¹⁶ Ω m² in the ab plane and 5.17 along c, with a harmonic mean of 6.07.", "The remaining notes are on the crystal's structure and ground state.", "The crystal lies 107 meV per atom above another structure of this formula, one from OQMD in space group Pmma."]}, "run_times": {"this_property": ["r²SCAN single point with band energies, 3 runs (2 atoms, 1,764 k-points): from 10 s (bands at 198 k-points) to 11 s (bands at 320 k-points) on 4 vCPUs (Intel Xeon), summing to 31 s.", "BoltzTraP2, band interpolation and Boltzmann transport, 2 runs (2 atoms, 4 bands): 12 s (488 irreducible k-points) and 13 s (198 irreducible k-points) on 4 vCPUs.", "Together these used 3.7 vCPU-minutes."]}}